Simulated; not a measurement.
{"formula": "TaWB2", "space_group": "Pmc2_1", "property": "orbital make-up of the electronic states", "method": {"name": "r²SCAN, with Löwdin's projections of the states", "program": "our DFT code", "known_error": "In our tests on 61 crystals, our DFT code and VASP agreed within 0.05 eV on a centre and 1 point on a share nine times in ten, but another choice of orbitals often changes a share by 10 to 60% of itself, and typically moves a centre by 0.1 eV, or by 0.3 for an early metal's d and 0.7 for a metal's p."}, "notes": ["Our DFT code projects the states on free atoms' orbitals, made orthogonal by Löwdin's method, and our own script averages over energy, so counts and shares are approximate.", "A shell's centre is the mean energy of the middle 80% of its filled states, over all its element's atoms, and its marks are the means around their 10% and 90% points. Its count includes its share of the bonds, so a formally empty shell has one too.", "Energies are from the Fermi level, and states are counted down to −17 eV. A shell may have gaps between its marks, so its centre is a mean and needn't be a level. Weight in a distant band can pull a mark far out, and the centre too.", "Densities of states are of both spins, and are converged to about 5%, except beside narrow peaks and in dips. Those at the Fermi level are averaged over about 0.1 eV, so beside a steep edge they take in its tail.", "The rest of the states lies in shells that aren't named, such as most elements' outer s, or in no orbital, as between the atoms. Most metals' empty p shells aren't projected on, so their neighbours' counts and shares take in part of that weight.", "These states are calculated without spin–orbit coupling, which would split Ta 5d and W 5d."], "caution": "The crystal's structure or ground state is in some doubt; see the notes after the results.", "structure": {"cell": {"a": 3.128, "b": 4.584, "c": 6.01}, "sites": [["Ta", "2a", 0, 0.1287, 0], ["W", "2b", 0.5, 0.3684, 0.3508], ["B", "2a", 0, 0.3578, 0.6402], ["B", "2b", 0.5, 0.1522, 0.7079]], "relaxed_in": "r²SCAN", "starting_structure": "a calculated one from the Alexandria database"}, "values": {"filled_shells": {"Ta 5d": {"electrons_per_atom": 4.0, "centre_eV": -4.13, "lower_mark_eV": -8.6, "upper_mark_eV": -1.2}, "W 5d": {"electrons_per_atom": 4.9, "centre_eV": -4.04, "lower_mark_eV": -8.1, "upper_mark_eV": -1.1}, "B 2p": {"electrons_per_atom": 2.5, "centre_eV": -5.67, "lower_mark_eV": -9.9, "upper_mark_eV": -3.0}}, "states_at_the_fermi_level_per_eV_per_atom": 0.36, "mean_states_per_eV_per_atom_in_ranges_from_the_fermi_level": {"−1.5 to 0 eV": 0.22, "−0.3 to 0 eV": 0.33, "0 to 0.3 eV": 0.35, "0 to 1.5 eV": 0.44}, "shares_at_the_fermi_level_percent": {"W 5d": 45, "Ta 5d": 37, "B 2p": 13, "the rest": 5}, "states_at_the_fermi_level_per_eV_per_atom_of_its_element": {"Ta 5d": 0.53, "W 5d": 0.65, "B 2p": 0.095}}, "ground_state": {"method": "r²SCAN", "program": "our DFT code", "energy_above_hull_meV_per_atom": 8, "magnetic_order": "none"}, "notes_on_the_results": {"notes": ["Within 1.5 eV of the Fermi level the density of states, per eV and atom and averaged over about 0.1 eV, is highest (0.56) at +1.30 eV. Within 1.5 eV of the Fermi level it is lowest (0.14) at −1.15 eV.", "The remaining notes are on the crystal's structure and ground state.", "The crystal lies 8 meV per atom above another structure of this formula, one built by analogy with a form of TaMoB₂, in space group Amm2."]}, "run_times": {"this_property": ["Our DFT code, r²SCAN single point with density of states (8 atoms, 528 k-points, 3,234-point k-mesh for the density of states): 26 s on 16 vCPUs (AMD EPYC)."]}}